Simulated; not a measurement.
{"fragment": "SiCl2I2", "formula": "SiCl2I2", "face": "tetragonal WSi₂(112)", "about": "Part of a network of reactions for the thermal atomic layer deposition of WSi2 on itself. The slab was cut from the crystal at rev-vdW-DF2's lattice (a = 3.226, c = 7.858 Å), and is 8.4 Å thick, with its lowest 57% of atoms held and Si outermost. In rev-vdW-DF2 it had the lowest surface energy of 19 endings of 9 low-index faces that aren't polar, each in its smallest cell, at chemical potentials midway between those of the film's equilibria with its two neighbouring solids. In rev-vdW-DF2's tests of this slab with Cl, CO and an adatom, a finer k-mesh than the energies' moved an energy of adsorption by up to 0.005 eV (0.3%), a wider cell (where the site was the same) by 0.04 eV (2.4%), and more held layers by 0.09 eV (5.5%), where the percentages are of those energies' mean size. Its outer atoms shift off their symmetric places, in patterns that lie within 0.02 eV a cell of one another. The film is taken to be this form of the crystal, though it may grow in another, or be amorphous.", "method": "Plane-wave PAW DFT. rev-vdW-DF2 made the structures and vibrations, from starts that learned potentials proposed, and r²SCAN+rVV10, optB88-vdW and RPBE are single points on those structures. optB88-vdW is close kin to rev-vdW-DF2, so their agreement shows little, and RPBE has no dispersion, so it binds large fragments too weakly. A star marks what is adsorbed. Each fragment is alone in its cell on a clean face, where a film that grows is crowded and rough. Energies are electronic, with no zero-point energy unless they say so. The slab is W24Si60, with its lowest 48 atoms held, in a cell of 1.24 nm² by 27.5 Å, with a dipole correction. Its k-mesh is 2×2 shifted for structures and 3×3 for energies, which are extrapolated from a Gaussian smearing of 0.2 eV. Each energy had a search for lower electronic states. rev-vdW-DF2's also tested for a magnet, and the other methods have spin only where it found one. Free molecules and solids were relaxed in rev-vdW-DF2 too, in cells and meshes of their own, and each method has one cutoff for them and the slab. Atoms count as bonded within 1.22 times the sum of their covalent radii plus 0.1 Å, and hollows of different stacking aren't told apart. Wavenumbers are with the slab held still, so by the reduced mass the stretch of a bond to one of its atoms is too low, by up to about half where that atom is much the lighter.", "search": "The learned potential PET-MAD relaxed 112 starts, which were made by bringing the free molecule down onto the face, so a form that lies behind a barrier isn't among them. It then tried 96 changes to the lowest. Another learned potential relaxed 144 more starts. DFT relaxed 6 of the proposed structures. Its state came from none of those searches' starts, but from a second search or a saddle's descent.", "known_errors": ["Against 9 binding energies of H, O and small molecules on Ru, Rh and Ir, derived from measurements, the mean absolute error was 0.33 eV (29% of the mean size) in rev-vdW-DF2, 0.49 (43%) in r²SCAN+rVV10, 0.33 (29%) in optB88-vdW and 0.29 (25%) in RPBE. In rev-vdW-DF2, all of them were too strong. RPBE's error is mostly that of NH₃ and two alkanes, which it binds too weakly or not at all. In rev-vdW-DF2, 7 differences between them of over 0.2 eV (0.61 on average) were 25% off, and 100% had the right sign. So rev-vdW-DF2 missed our pass mark (0.2 eV and 25%, with differences under 50% off and 85% right in sign). Trends between faces are barely tested. No measured case had a halogen, a precursor or a large ligand, or was on Mo or a compound.", "A random 75 early fragments were searched again, about three times as hard and from another seed. In rev-vdW-DF2 that found a state over 0.1 eV lower (3% of a mean formation energy) in 6 of them, by at most 0.8 eV. The larger ones among them had had about 50 to 65 starts on PET-MAD, where later ones have 112."], "adsorption_energy_eV": {"reaction": "SiCl2I2(g) → SiCl2I2*", "r²SCAN+rVV10": -1.61, "optB88-vdW": -1.78, "RPBE": -0.47, "signs": "agree"}, "formation_energy_eV": {"reaction": "2 HCl(g) + SiH4(g) + 2 HI(g) → SiCl2I2* + 4 H2(g)", "r²SCAN+rVV10": -4.59, "optB88-vdW": -4.73, "RPBE": -2.96, "signs": "agree"}, "in_rev-vdW-DF2": {"bonded": "Cl to 1 Si; I to 1 Si (×2)", "bonds_to_the_slab_Å": {"Cl1–Si(s)": [2.33], "I4–Si(s)": [2.59], "I5–Si(s)": [2.58]}, "own_bonds_Å": {"Cl1–Si2": 2.39, "Si2–Cl3": 2.12, "Si2–I4": 3.03, "Si2–I5": 3.09}, "bader_charge_e": -0.93, "bader_charges_e": {"Cl1": -0.67, "Si2": 1.19, "Cl3": -0.72, "I4": -0.37, "I5": -0.37}, "work_function_eV": {"clean": 4.63, "with_it": 4.88}, "largest_move_of_a_slab_atom_Å": 0.1, "wavenumbers_cm-1": "29 30 36 44 56 62 95 96 101 113 123 159 164 274 448", "poses_and_their_eV_above_it_on_the_structures_mesh": [["Cl to 1 Si; I to 1 Si (×2)", 0.0], ["no bond to the slab", 0.97], ["no bond to the slab", 0.99]], "structure_Å": "Cl1 0.00 0.00 2.31; Si2 -2.39 0.04 2.45; Cl3 -2.43 0.00 4.57; I4 -2.73 3.05 2.62; I5 -2.73 -3.03 2.60; Si(s) 0.31 0.00 0.00; Si(s) -2.81 3.16 0.04; Si(s) -2.74 -3.28 0.03"}, "run_times": ["a search for a fragment's poses with the learned potential PET-MAD (89 atoms): 648 s on 16 vCPUs (Intel Xeon).", "relaxations with a learned potential, and not DFT (89 atoms): 18 s on one shared H100.", "rev-vdW-DF2 relaxation of a slab, 7 runs (84 to 89 atoms): 26 to 1,217 s each on 16 vCPUs (AMD EPYC, Intel Xeon).", "rev-vdW-DF2 single point on a slab, with a search for lower electronic states, 3 runs (84 to 89 atoms): 15 to 318 s each on 16 vCPUs (AMD EPYC, Intel Xeon).", "r²SCAN+rVV10 single point on a slab, with a search for lower electronic states, 2 runs (84 to 89 atoms): 90 to 130 s each on 16 vCPUs (AMD EPYC).", "optB88-vdW single point on a slab, with a search for lower electronic states, 2 runs (84 to 89 atoms): 30 to 64 s each on 16 vCPUs (AMD EPYC, Intel Xeon).", "RPBE single point on a slab, with a search for lower electronic states, 2 runs (84 to 89 atoms): 39 to 66 s each on 16 vCPUs (Intel Xeon).", "rev-vdW-DF2 force constants of an adsorbate by finite differences in the DFT code (89 atoms): 841 s on 16 vCPUs (Intel Xeon)."]}